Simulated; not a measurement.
{"formula": "BaGa2Ge2O8", "space_group": "C2/c", "property": "spin–orbit splittings at the band edges", "method": {"name": "r²SCAN with spin–orbit coupling", "program": "dft", "known_error": "In our tests on 11 semiconductors with no atom heavier than tellurium, r²SCAN's split-off energies were typically 5% under the measured ones (in Carrier and Wei, arXiv:cond-mat/0403409), while its gaps are usually too narrow, and its spin splittings have had only one test against measurement (Sakano et al., arXiv:1205.3005)."}, "notes": ["The bands, and so the gap, were made self-consistent with spin–orbit coupling, with no atom moved.", "The crystal has an inversion, which with time reversal keeps every level twofold, so no band's spins are split.", "Coordinates of k are in the reciprocal axes of the conventional cell.", "The remaining notes are on the crystal's structure and ground state.", "A real form can lie above another if it is made at high pressure or temperature. DFT can also misrank two forms, as r²SCAN puts rutile above anatase, and hcp Co above bcc.", "The gap in r²SCAN is typically 20 to 30% too narrow, by our tests."], "values": {"r²SCAN_gap_without_the_coupling_eV": 4.12, "r²SCAN_gap_with_the_coupling_eV": 4.12, "valence_top_at": "zone-boundary point k = (1, 0, 0)", "conduction_bottom_at": "Γ", "valence_spin_splitting_meV": 0, "valence_spin_splitting_coefficient_α_eV_Å": 0, "conduction_spin_splitting_meV": 0, "conduction_spin_splitting_coefficient_α_eV_Å": 0}, "structure": {"cell": {"a": 13.833, "b": 13.563, "c": 8.93, "beta": 101.08}, "sites": [["Ba", "8f", 0.1839, 0.2497, 0.2089], ["Ga", "8f", 0.0762, 0.1275, 0.5257], ["Ga", "8f", 0.134, 0.4319, 0.8858], ["Ge", "8f", 0.0769, 0.3651, 0.5183], ["Ge", "8f", 0.1419, 0.0706, 0.8964], ["O", "8f", 0.0501, 0.3714, 0.9937], ["O", "8f", 0.0572, 0.1218, 0.9974], ["O", "8f", 0.1043, 0.2486, 0.4527], ["O", "8f", 0.1203, 0.4357, 0.381], ["O", "8f", 0.1305, 0.0565, 0.3876], ["O", "8f", 0.1455, 0.3784, 0.7024], ["O", "8f", 0.146, 0.1237, 0.7202], ["O", "8f", 0.2487, 0.3792, 0.9973]], "relaxed_in": "r²SCAN", "starting_structure": "a measured one from the Crystallography Open Database"}, "ground_state": {"method": "r²SCAN", "program": "dft", "energy_above_hull_meV_per_atom": 16, "magnetic_order": "none"}, "notes_on_the_results": {"notes": ["Without the coupling, neither edge is a threefold level that lies clear of the other bands, so no split-off energy is given.", "The remaining notes are on the crystal's structure and ground state.", "The crystal lies 16 meV per atom above another structure of this formula, a measured one (COD 2106905) in space group P2_1/c."]}, "run_times": {"this_property": ["r²SCAN+SOC single point with band energies (52 atoms, 12 k-points, with a search for the band edges over many further k-points): 48 s on 16 vCPUs (AMD EPYC)."]}}